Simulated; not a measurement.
{"formula": "Ag2ZnAlF7", "space_group": "Imma", "property": "lattice thermal conductivity", "of": {"temperature_K": 300}, "method": {"name": "harmonic phonons by finite displacements in r²SCAN", "program": "Our DFT code for the forces and phonopy 4.13 for the interpolation, with our own scripts for the force constants and sums", "known_error": "In our tests of r²SCAN, 11 of 136 crystals with a measured structure had an imaginary mode, and in 7 crystals whose lowest mode was at 20i to 73i cm⁻¹, VASP's lay within 9 cm⁻¹ of it."}, "notes": ["Wavevectors q are in the reciprocal axes of the conventional cell.", "The remaining notes are on the crystal's structure and ground state.", "r²SCAN puts Cu's and Ag's filled d levels too high, so such a compound's gap is typically 1 to 2 eV too narrow, and can close."], "caution": "Some of these results are doubtful; see the notes after them.", "structure": {"cell": {"a": 7.204, "b": 10.119, "c": 7.611}, "sites": [["Ag", "4a", 0, 0, 0], ["Ag", "4c", 0.25, 0.25, 0.25], ["Zn", "4d", 0.25, 0.25, 0.75], ["Al", "4b", 0, 0, 0.5], ["F", "4e", 0, 0.25, 0.8639], ["F", "8h", 0, 0.0868, 0.2893], ["F", "16j", 0.1801, 0.1105, 0.5718]], "relaxed_in": "r²SCAN", "starting_structure": "a calculated one from the Materials Cloud three-dimensional crystals database, as copied in the data set Massive Atomic Diversity"}, "values": {"conductivity_W_per_m_K": null}, "ground_state": {"method": "r²SCAN", "program": "our DFT code", "energy_above_hull_meV_per_atom": 1, "magnetic_order": "none"}, "notes_on_the_results": {"notes": ["No conductivity was calculated, since the Boltzmann equation needs every phonon to be real.", "There are imaginary modes at 3 of the 5 wavevectors that were calculated. The lowest calculated mode is 25i cm⁻¹ at q = (1/2, 0, 1/2). It has 52% of its kinetic energy on F and 47% on Ag. F moves furthest. So the crystal would distort at 0 K, unless zero-point motion prevents it. Heat can make such a structure stable, which harmonic phonons can't show."]}, "run_times": {"this_property": ["Our DFT code, r²SCAN single point (22 atoms, 128 k-points): 32 s on 4 vCPUs (AMD EPYC).", "Our DFT code, r²SCAN single point, 92 runs: from 17 s (22 atoms, 128 k-points) to 1.7 min (44 atoms, 64 k-points) on 16 vCPUs, summing to 59 min.", "Our DFT code, r²SCAN DFPT permittivity and Born charges with their ground state (22 atoms, 72 k-points, further k-points of its own for the field's response): 35 s on 16 vCPUs (AMD EPYC).", "phonopy, phonon spectrum and thermal properties from given force constants (22 atoms): 6 s on 4 vCPUs (AMD EPYC).", "phonopy, phonon density of states from given force constants (22 atoms): 3 s on 4 vCPUs (AMD EPYC).", "Together these used 16 vCPU-hours."]}}